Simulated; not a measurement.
{"formula": "Cs2Ca2P6O18·2H2O", "space_group": "P2_1/c", "property": "relaxed structure and formation energy", "method": {"name": "r²SCAN", "program": "dft", "known_error": "On oxides and halides in our tests, it missed measured formation enthalpies by 0.07 eV per atom and volumes by 1% on average. Its competing phases and elements may have used any of our builds. Put on one zero, their energies agreed within 0.13 meV per atom in nine of ten, but about one magnetic run in fifty ended in another state."}, "notes": ["The hull is built from a list of measured and predicted phases of these elements, in the same method. Most of those were relaxed by a learned potential and then loosely by DFT, which in a few left the potential's cell as it was.", "A label such as H1 counts that element's sites, in the structure's order.", "The formation energy is relative to bcc Cs, fcc Ca, H₂ molecules, black P (measured enthalpies usually start from red P or else from white P, which lies higher) and O₂ molecules.", "Our list of phases has no other structure of this formula, so none was compared.", "The gap in r²SCAN is typically 20 to 30% too narrow, by our tests."], "values": {"formation_energy_eV_per_atom": -2.356, "energy_above_hull_meV_per_atom": 19, "cohesive_energy_eV_per_atom": 5.06, "band_gap_eV": 6.1, "gap_is_direct": false, "least_direct_gap_eV": 6.15, "density_g_per_cm3": 2.88, "volume_Å3_per_atom": 14.52, "magnetic_order": "none", "dimensions_of_bonding": 3, "is_polar": false, "nearest_neighbours_Å": {"H–O": 0.97, "P–O": 1.48, "Ca–O": 2.26, "Cs–O": 3.06}, "neighbours": {"Cs": "9 O at 3.06 to 3.50 Å [1 more O at 3.64 Å]", "Ca": "6 O at 2.26 to 2.43 Å [CaO₆ octahedron, angles 84 to 101°]", "H1": "1 O at 0.98 Å, facing 1 O at 1.87 Å (O–H···O 160°)", "H2": "1 O at 0.97 Å, facing 1 O at 2.09 Å (O–H···O 158°)", "P1, P2 and P3": "4 O at 1.48 to 1.62 Å", "O1 and O3": "2 P at 1.61 to 1.62 Å (131 to 135° apart) and 1 Cs at 3.35 to 3.41 Å", "O2": "1 P at 1.49 Å and 2 Cs at 3.06 and 3.31 Å", "O4 and O7": "1 P at 1.48 to 1.49 Å, 1 Ca at 2.26 to 2.30 Å and 1 Cs at 3.19 to 3.24 Å", "O5": "1 P at 1.49 Å, 1 Ca at 2.36 Å and 2 Cs at 3.29 and 3.50 Å", "O6": "2 P at 1.60 and 1.61 Å (130° apart)", "O8 and O10": "1 P at 1.48 to 1.49 Å and 1 Ca at 2.27 to 2.38 Å", "O9": "2 H at 0.97 and 0.98 Å (106° apart), 1 Ca at 2.43 Å and 1 Cs at 3.26 Å"}, "shortest_distances_of_other_pairs_Å": {"Cs–P": 3.84}, "lowest_mixture_of_other_formulas": [{"formula": "CsCaP3O9", "space_group": "Pnma", "share_of_atoms": 0.494, "formation_energy_eV_per_atom": -2.645, "structure_is_from": "the Materials Project"}, {"formula": "Cs(H3PO4)(H2PO4)", "space_group": "P2_1/c", "share_of_atoms": 0.377, "formation_energy_eV_per_atom": -1.805, "structure_is_from": "the Materials Project"}, {"formula": "Ca2P2O7", "space_group": "P4_1", "share_of_atoms": 0.129, "formation_energy_eV_per_atom": -3.003}], "energy_above_that_mixture_meV_per_atom": 19}, "structure": {"cell": {"a": 9.067, "b": 12.355, "c": 9.869, "beta": 116.74}, "sites": [["Cs", "4e", 0.0636, 0.202, 0.045], ["Ca", "4e", 0.4119, 0.604, 0.7252], ["H", "4e", 0.3187, 0.1612, 0.4695], ["H", "4e", 0.4279, 0.2359, 0.0003], ["P", "4e", 0.1007, 0.5212, 0.8417], ["P", "4e", 0.2622, 0.0147, 0.8573], ["P", "4e", 0.3184, 0.6144, 0.1372], ["O", "4e", 0.089, 0.0616, 0.732], ["O", "4e", 0.1138, 0.0987, 0.3449], ["O", "4e", 0.1482, 0.5663, 0.009], ["O", "4e", 0.1853, 0.5864, 0.7703], ["O", "4e", 0.244, 0.5153, 0.4951], ["O", "4e", 0.2858, 0.5955, 0.2832], ["O", "4e", 0.318, 0.7331, 0.1152], ["O", "4e", 0.3873, 0.0971, 0.8673], ["O", "4e", 0.4022, 0.2046, 0.5505], ["O", "4e", 0.46, 0.5486, 0.1478]], "relaxed_in": "r²SCAN", "before_relaxation": {"source": "a calculated one from the Materials Project", "space_group": "P2_1/c", "cell": {"a": 9.23, "b": 12.474, "c": 10.126, "beta": 117.02}, "sites": [["Cs", "4e", 0.077, 0.2087, 0.0466], ["Ca", "4e", 0.4017, 0.6019, 0.7122], ["H", "4e", 0.3568, 0.1522, 0.4774], ["H", "4e", 0.4447, 0.2367, 0.0155], ["P", "4e", 0.1022, 0.5187, 0.8377], ["P", "4e", 0.2597, 0.017, 0.8482], ["P", "4e", 0.3199, 0.6127, 0.1348], ["O", "4e", 0.0851, 0.0624, 0.728], ["O", "4e", 0.113, 0.1013, 0.3393], ["O", "4e", 0.156, 0.5625, 0.0045], ["O", "4e", 0.1818, 0.583, 0.7634], ["O", "4e", 0.2494, 0.514, 0.4866], ["O", "4e", 0.2814, 0.5933, 0.275], ["O", "4e", 0.3154, 0.7315, 0.1142], ["O", "4e", 0.3806, 0.1006, 0.8543], ["O", "4e", 0.4239, 0.1992, 0.5603], ["O", "4e", 0.4661, 0.5498, 0.1532]]}}, "notes_on_the_results": {"notes": ["DFT reaches this structure both by itself and after a learned potential has taken the relaxation's first steps. No distortion of lower symmetry was looked for, except any that an order of spins or orbitals brings, so the crystal may be unstable against one.", "Through its 6 O, Ca shares corners with 5 P. Through its 4 O, P1 shares corners with 1 Ca and 2 P (P–O–P 131 to 135°). Through their 4 O, P2 and P3 each share corners with 2 Ca and 2 P (P–O–P 130 to 135°). That count leaves out Cs.", "The relaxed crystal is itself among the listed phases, one from the Materials Project, and the Materials Project or the COD lists a sample in its space group.", "No moments survive from a start with parallel spins.", "The band gap is indirect, from the zone-boundary point k = (0.5, 0.5, 0) to Γ. The least direct gap lies at Γ. Here k is in the reciprocal axes of the conventional cell."]}, "run_times": {"relaxation_and_ground_state": ["The learned potential PET-MAD, first guess at the structure, which DFT may not use (68 atoms): 25 s on 4 vCPUs (AMD EPYC).", "r²SCAN single point, 3 runs (68 atoms): from 23 s (12 k-points, spin-polarised) to 32 s (48 k-points) on 16 vCPUs (AMD EPYC), summing to 79 s.", "r²SCAN relaxation, 2 runs (68 atoms): 30 s (8 k-points, 10 steps) and 38 s (12 k-points, 9 steps) on 16 vCPUs (AMD EPYC).", "r²SCAN single point with band energies, 2 runs (68 atoms, 12 k-points): 25 s (bands at 21 k-points) and 60 s (bands at 55 k-points) on 16 vCPUs (AMD EPYC).", "Together these used 64 vCPU-minutes."]}}